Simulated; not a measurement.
{"formula": "Ba5Ta4O15", "space_group": "P-3m1", "property": "point defect", "of": {"defect": "interstitial O"}, "method": {"name": "HSE06 supercell at one k-point, with the atoms held where r²SCAN left them after a search in PBEsol, and corrected for its size", "program": "VASP 6.6.1, with our DFT code for the band gap and the permittivities, and pydefect 0.10.1 for the correction", "known_error": "This sort of defect wasn't checked systematically, but donors' levels deeper than 0.1 eV were 0.3 eV from measured ones on average, and anion vacancies' 0.5 eV."}, "notes": ["Charges from +4 to −2 were calculated, in a supercell of 72 atoms whose images lie 10.0 Å apart. There, at one mean-value k-point, away from Γ, VASP relaxed 24 defect structures with PBEsol, and then, with r²SCAN, the best at each charge that the defect held. A relaxation stops, often at its first step in the second functional, once it is predicted to gain under 4 meV more in the first or 8 meV in the second, and that gain is counted. One that runs out of steps may have up to 50 meV left. The size correction (after Kumagai and Oba) uses a static permittivity of 19 to 49 by axis.", "Each charge's spin was chosen in PBEsol, at a k-point that splits degenerate levels, so a higher one may be the true one. Only its likeliest places were calculated, so a lower one may have been missed. Only the nearest neighbours are listed, so longer bonds may be left out.", "The remaining notes are on the crystal's structure and ground state.", "In a wide-gap oxide of Ti, V, Nb, Ta, Mo or W, the gap in r²SCAN is typically 0 to 15% below the measured edge of absorption, by our tests.", "With spin–orbit coupling a gap in r²SCAN is usually too narrow, so it needn't be nearer the real one than the gap without."], "caution": "Some of these results are doubtful; see the notes after them.", "structure": {"cell": {"a": 5.8, "c": 11.85}, "sites": [["Ba", "1a", 0, 0, 0], ["Ba", "2d", "1/3", "2/3", 0.2114], ["Ba", "2d", "1/3", "2/3", 0.5681], ["Ta", "2c", 0, 0, 0.3137], ["Ta", "2d", "1/3", "2/3", 0.8962], ["O", "3e", 0.5, 0, 0], ["O", "6i", 0.1633, 0.8367, 0.3859], ["O", "6i", 0.1689, 0.8311, 0.8093]], "relaxed_in": "r²SCAN", "starting_structure": "a measured one from the Crystallography Open Database"}, "values": {"host_band_gap_eV": 4.53, "stable_charges": [4, 3, 2, 0, -2], "further_charges_may_be_stable": true, "transition_levels": [{"charges": "+4/+3", "above_valence_band_eV": 0.01, "below_conduction_band_eV": 4.52}, {"charges": "+3/+2", "above_valence_band_eV": 0.48, "below_conduction_band_eV": 4.05}, {"charges": "+2/0", "above_valence_band_eV": 1.11, "below_conduction_band_eV": 3.42}, {"charges": "0/-2", "above_valence_band_eV": 3.51, "below_conduction_band_eV": 1.02}]}, "ground_state": {"method": "r²SCAN", "program": "our DFT code", "energy_above_hull_meV_per_atom": 0, "magnetic_order": "none"}, "notes_on_the_results": {"notes": ["VASP then ran HSE06 on seven of the defect's structures and on the perfect cell, with the atoms held. Those are the states that were stable in r²SCAN or might become so, and the hybrid hasn't tested any other charge. The valence-band top is the perfect cell's highest level, moved by r²SCAN's step from its k-point to the true top, and the gap of 4.5 eV is HSE06's by our DFT code. These values leave out spin–orbit coupling, which narrows the ground state's gap by 0.11 eV.", "As the Fermi level rises through the gap, the defect's charge goes from +4 to +3, then +2, then 0, then −2. (+4/+3) lies 0.01 eV above the valence-band top and 4.52 eV below the conduction-band bottom. (+3/+2) lies 0.48 eV above the valence-band top and 4.05 eV below the conduction-band bottom. (+2/0) lies 1.11 eV above the valence-band top and 3.42 eV below the conduction-band bottom. It takes more than one electron at once, but there the charge +1 lies 0.10 eV higher, so near that a negative U isn't shown. (0/−2) lies 3.51 eV above the valence-band top and 1.02 eV below the conduction-band bottom. It takes more than one electron at once (negative U), and there the charge −1 lies 0.86 eV higher.", "Counting from the valence-band top, the study from r²SCAN's energies, in the same gap, has (+4/+3) at 0.40 eV; (+3/+2) at 0.67 eV; (+2/+1) at 1.02 eV; (+1/0) at 1.15 eV; (0/−2) at 3.39 eV.", "At a charge of −2, it has 2 Ta at 1.92 Å. At a charge of 0, it has 1 O at 1.49 Å. At a charge of +2, it has 2 O at 1.47 to 1.51 Å. At a charge of +3, with one unpaired electron and 78% of the atoms' spin on three O, it has 2 O at 1.39 Å. At a charge of +4, it has 2 O at 1.42 Å.", "At a charge of +3, HSE06 leaves a force of 1.8 eV/Å, net of any in the perfect cell, on an atom, so that state might gain up to some tenths of an eV by relaxing.", "That near the valence-band top, and at so high a charge, (+4/+3) may not lie in the gap at all, given the error of the correction for the cell's size.", "In the study in r²SCAN, the last hole at a charge of +4 and +3 is bound hardly more deeply, if at all, than one that traps itself in the perfect crystal, which gains 0.68 eV with its self-interaction avoided. So it may belong or pass to the host, and those charges may not be stable. In such a compound of Ta, HSE06's gap may be too wide as well as too narrow, and the levels' depths err with it."]}, "run_times": {"this_property": ["Our DFT code, HSE06 single point with band energies (24 atoms, 36 k-points, bands at 1 k-point): 71 s on 16 vCPUs (AMD EPYC).", "Our DFT code, r²SCAN single point with band energies (24 atoms, 75 k-points, bands at 4 k-points): 15 s on 4 vCPUs (AMD EPYC).", "Our DFT code, r²SCAN DFPT Γ-point phonons, permittivity and Born charges with their ground state (24 atoms, 36 k-points, further k-points of its own for the field's response): 56 s on 16 vCPUs (AMD EPYC).", "pydefect, finite-size charge corrections, 31 runs: 2 to 4 s each on 4 vCPUs (AMD EPYC), summing to 87 s.", "Its runs, timed or not, include those on the perfect crystal, and the semilocal search for the defect's structures."]}}